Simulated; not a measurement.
{"formula": "SrCd2", "space_group": "Imma", "property": "surface energy and work function", "of": {"face": "(1 0 1)", "termination": "2 Cd, with Sr at 1.25 Å beneath it as cut"}, "method": {"name": "r²SCAN on a slab", "program": "dft", "known_error": "In our r²SCAN tests, work functions were 0.2 eV too low on average and up to 0.7 (37 faces of 16 crystals), and five elements' mean surface energies within 21% of measurement; compounds' are untested."}, "notes": ["The surface stress is rough: in our test on one face of a metal, it went from 0.8 to 1.9 N/m with the mesh and the thickness.", "The cut breaks 20.0 Sr–Cd (3.48 to 3.70 Å), 10.0 Cd–Cd (2.93 Å) and 2.5 Sr–Sr (4.25 Å) bonds per nm², for the two new faces together.", "The slab is bare and stoichiometric. A learned potential (PET-OMat) chose its cut and starting positions, from which r²SCAN relaxed it. A reconstruction may have been missed, and no other thickness was tried."], "values": {"surface_energy_J_per_m2": 0.83, "work_function_eV": 3.88, "tensile_surface_stress_averaged_over_directions_N_per_m": -0.3, "outer_atoms_move_out_from_slab_middle_A": {"Cd": -0.07}}, "structure": {"cell": {"a": 5.084, "b": 8.113, "c": 8.447}, "sites": [["Sr", "4e", 0, 0.25, 0.0482], ["Cd", "8h", 0, 0.0585, 0.6643]], "relaxed_in": "r²SCAN", "starting_structure": "a measured one from the Crystallography Open Database", "slab": {"atoms": 24, "thickness_A": 17.4, "surface_cell": {"a": 6.38, "b": 6.38, "gamma": 101.1}}}, "ground_state": {"method": "r²SCAN", "program": "dft", "energy_above_hull_meV_per_atom": 0, "magnetic_order": "none"}, "run_times": {"this_property": ["The learned potential PET-OMat, first guess at the structure, which DFT may not use (6 atoms): 8 s on 4 vCPUs (AMD EPYC).", "The learned potential PET-OMat, screening and relaxations of candidate slabs, 3 runs (at most 112 atoms): from 33 s (1 face) to 2.0 min (12 faces) on 16 vCPUs (AMD EPYC), summing to 3.4 min.", "r²SCAN relaxation in a fixed cell, 3 runs (cell with vacuum, 4 steps): from 31 s (18 atoms, 64 k-points) to 56 s (24 atoms, 36 k-points) on 16 vCPUs (AMD EPYC), summing to 2.1 min.", "r²SCAN single point, 6 runs: from 16 s (6 atoms, 1,215 k-points) to 54 s (24 atoms, 81 k-points, cell with vacuum) on 16 vCPUs (AMD EPYC), summing to 3.2 min.", "Together these used 2.3 vCPU-hours.", "These runs were for 3 cuts of its faces together."]}}